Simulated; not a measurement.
{"formula": "CeLuO3", "space_group": "Pnma", "property": "effective masses", "method": {"name": "r²SCAN+U without spin–orbit coupling or phonons, as the bare bands' conductivity masses, averaged over each edge's carriers at 300 K", "program": "The DFT code and BoltzTraP2 26.3.1"}, "notes": ["A carrier's mass is the harmonic mean over directions.", "The distance to the next band is the least at one k-point, among the states within 0.1 eV of the edge.", "A density-of-states mass is that of one band with both spins which would hold as many carriers.", "r²SCAN puts lutetium's filled 4f level too high, so it may form the valence top here or mix into it, where a real crystal's doesn't.", "The moments are held in their order, which a real crystal may have lost at 300 K. Another order, even of nearly the same energy, can halve or double a heavy mass.", "Values are capped at 50 mₑ. A heavier mass is only rough, and the interpolation's noise can make it far too light.", "These masses can depend strongly on the U, and with the same U two codes differed by a quarter in one of our tests. Real carriers in such a crystal may hop as small polarons, which are left out.", "The remaining notes are on the crystal's structure and ground state.", "In our tests on UO₂, CeO₂ and CeF₃, the gap in r²SCAN+U was about 1 to 3 eV too narrow (against the measured gaps in Chen and Kaltsoyannis, J. Phys. Chem. C 126, 11426, 2022; Lukens et al., Chemical Science, 2023; and Itoh et al., Journal of Luminescence, 2009).", "r²SCAN+U can choose the wrong magnetic order, or give one to a crystal that really has none."], "caution": "Some of these results are doubtful; see the notes after them.", "values": {"electron_mass_mₑ": 11, "electron_masses_by_direction_mₑ": {"along b": 9.2, "along a": 10, "along c": 17}, "electron_density_of_states_mass_mₑ": 6.6, "effective_density_of_conduction_states_at_300_K_per_cm3": 4.3e+20, "conduction_bottom_at": "Γ", "distance_to_the_next_conduction_band_of_its_spin_eV": 0.0, "distance_to_the_conduction_bottom_of_the_other_spin_eV": 0.58, "hole_mass_mₑ": "over 50", "hole_masses_by_direction_mₑ": {"along a": "over 50", "along c": "over 50", "along b": "over 50"}, "hole_density_of_states_mass_mₑ": 35, "effective_density_of_valence_states_at_300_K_per_cm3": 5.1e+21, "valence_top_at": "Γ", "distance_to_the_next_valence_band_of_its_spin_eV": 0.0, "distance_to_the_valence_top_of_the_other_spin_eV": 2.28}, "structure": {"cell": {"a": 5.998, "b": 8.332, "c": 5.778}, "sites": [["Ce", "4c", 0.0478, 0.25, 0.4866], ["Lu", "4a", 0, 0, 0], ["O", "4c", 0.4456, 0.25, 0.6244], ["O", "8d", 0.1929, 0.5649, 0.6901]], "relaxed_in": "r²SCAN+U (U = 1 eV on Ce)", "starting_structure": "a calculated one from the Materials Project"}, "ground_state": {"method": "r²SCAN+U", "program": "dft", "energy_above_hull_meV_per_atom": 11, "magnetic_order": "ferromagnetic", "kind_of_order_is_decided_in_this_method": false}, "notes_on_the_results": {"notes": ["Holes, whose edge lies at Γ: 110 mₑ along a, 160 along c and 190 along b, with a harmonic mean of 140. Their density-of-states mass, that of one band with both spins which would hold as many carriers as all their valleys do, is 34.6 mₑ. At the edge's own wavevector, the next band of its spin lies 0.02 eV lower. Among the states within 0.1 eV of the edge, that vertical distance falls to zero. The other spin's edge lies about 2.28 eV lower.", "The gap of these bands, 1.79 eV, is well under HSE06's, 4.07, so their edges may be other states than the real ones, or have other shapes.", "The conduction band may be cerium's 4f, which r²SCAN misplaces.", "The remaining notes are on the crystal's structure and ground state.", "The magnetic order is undecided, since the lowest states are too close to rank with confidence.", "The gap depends on the order: in r²SCAN+U and on the same k-points, another state, with opposed spins and no net moment, has a gap that is 0.12 eV wider."], "on_the_method": {"known_error": "We have no test on magnets or on bands as narrow as its electrons' and holes', whose masses depend strongly on the functional and the U, and whose real carriers often hop as small polarons."}}, "run_times": {"this_property": ["r²SCAN+U single point with band energies, 5 runs (20 atoms, 160 k-points, spin-polarised): from 80 s (bands at 33 k-points) to 4.9 min (bands at 320 k-points) on 16 vCPUs (Intel Xeon), summing to 15 min.", "BoltzTraP2, band interpolation and Boltzmann transport (20 atoms, 16 bands, 233 irreducible k-points): 5 s on 4 vCPUs (AMD EPYC).", "Together these used 3.9 vCPU-hours."]}}